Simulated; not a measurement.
{"material": "amorphous Be₀.₆La₀.₄O₁.₂ on 4H-SiC", "family": "amorphous insulators on GaN and silicon carbide", "design": {"channel": "4H-SiC", "host": "Be", "guest": "La", "share": 0.4, "nitrogen": 0}, "what": "one periodic stack of amorphous Be₀.₆La₀.₄O₁.₂ and 4H-SiC(0001), with two interfaces", "formula": "Be30La20C120H24O72Si120", "method": "Quenched from the melt with the learned potential PET-MAD, and partly relaxed in r²SCAN with the channel's inner planes held. The barriers use this stack's line-up, HSE06 edges for the channel, and dielectric-dependent PBE0 edges for the vibrating glass. The channel is two mirrored halves, whose backs are capped with hydrogen and face each other across a gap.", "check_against_measurements": {"summary": "Barriers for holes were compared with 18 photoemission values from three groups, mostly of simple oxides on GaN. A change of insulator within one group's values was 0.63 eV off, against 1.03 eV for predicting no change, but among the metal oxides alone it was hardly better than predicting no change. Barriers for electrons failed the same check (1.6 eV off, no better than no change), and oxynitrides, the interface's own dipole and the other properties are unchecked.", "properties": {"barrier for holes": {"bar": "missed, with an error in a change of 0.63 eV, where 0.5 was allowed and predicting no change gives 1.03", "least_change_taken_as_resolved": "0.65 eV"}}, "failed": {"barrier for electrons": "an error in a change of 1.63 eV, against a bar of 0.50 and 1.60 for predicting no change"}}, "known_limit": "Against 12 measured cases on GaN and SiC, ten of this method's conduction edges were within about 0.8 eV, as often high as low. MgO's was about 3 eV too low, and that of an oxide of Al and Ti 1.5 eV too high. So a change in the barrier for electrons between insulators was no better than predicting none.", "caveats": ["By our own rule, a cell is partly crystallised if its cations' strongest Bragg peak is over half a perfect crystal's. Glassy ones have 0.15 to 0.4 of it, and some lie between.", "The hybrid's gaps of these glasses can miss those of real films by about 2 eV either way. Silica's is 9.9 eV against a measured 8.9 (Afanas'ev and Stesmans, 2000), and MgO's barriers on GaN are 2.3 eV for holes and 0.1 for electrons, against a measured 1.2 and 2.8 (Supardan and colleagues, 2019)."], "quench_ps": 14.4, "partly_crystallised": false, "strongest_bragg_peak_of_the_cations": 0.232, "barriers_ev": {"electrons": 1.059, "holes": 1.951}, "r2scan_gap_at_one_k_point_ev": 3.134, "largest_force_left_ev_angstrom": 0.136, "structure_from_learned_potential": {"lattice_angstrom": [[9.228, 5.328, 0.0], [-9.228, 5.328, 0.0], [0.0, 0.0, 44.781]], "sites_fractional": [["Si", 0.9976, 0.4978, 0.6121], ["Si", 0.1723, 0.841, 0.6136], ["Si", 0.0012, 0.0006, 0.6119], ["Si", 0.1623, 0.3336, 0.6127], ["Si", 0.3339, 0.6705, 0.6146], ["Si", 0.3343, 0.1665, 0.6121], ["Si", 0.5008, 0.4996, 0.6139], ["Si", 0.6722, 0.8347, 0.6109], ["Si", 0.5057, 0.0063, 0.6101], ["Si", 0.6661, 0.3343, 0.6088], ["Si", 0.8358, 0.6704, 0.6117], ["Si", 0.8308, 0.1687, 0.61], ["C", 0.1664, 0.6695, 0.6], ["C", 0.3361, 0.0019, 0.5975], ["C", 0.1677, 0.1686, 0.5988], ["C", 0.3331, 0.5016, 0.6001], ["C", 0.5025, 0.8349, 0.599], ["C", 0.4977, 0.334, 0.5978], ["C", 0.6664, 0.6651, 0.5979], ["C", 0.8365, 0.0032, 0.5976], ["C", 0.6679, 0.1687, 0.5954], ["C", 0.8348, 0.5034, 0.5977], ["C", 0.004, 0.8359, 0.5981], ["C", 0.9996, 0.3342, 0.597], ["Si", 0.1667, 0.6674, 0.5566], ["Si", 0.3334, 0.0002, 0.5555], ["Si", 0.1667, 0.1671, 0.5561], ["Si", 0.3333, 0.5005, 0.5567], ["Si", 0.5, 0.833, 0.5561], ["Si", 0.4989, 0.3334, 0.5556], ["Si", 0.6661, 0.6658, 0.5558], ["Si", 0.8342, 0.0006, 0.5555], ["Si", 0.6667, 0.1667, 0.5544], ["Si", 0.8341, 0.5011, 0.5555], ["Si", 0.001, 0.8337, 0.5559], ["Si", 0.0002, 0.3336, 0.5553], ["C", 0.1667, 0.5, 0.5418], ["C", 0.3333, 0.8333, 0.5418], ["C", 0.1667, 1.0, 0.5418], ["C", 0.3333, 0.3333, 0.5418], ["C", 0.5, 0.6667, 0.5418], ["C", 0.5, 0.1667, 0.5418], ["C", 0.6667, 0.5, 0.5418], ["C", 0.8333, 0.8333, 0.5418], ["C", 0.6667, 1.0, 0.5418], ["C", 0.8333, 0.3333, 0.5418], ["C", 0.0, 0.6667, 0.5418], ["C", 0.0, 0.1667, 0.5418], ["Si", 0.1667, 0.5, 0.4995], ["Si", 0.3333, 0.8333, 0.4995], ["Si", 0.1667, 1.0, 0.4995], ["Si", 0.3333, 0.3333, 0.4995], ["Si", 0.5, 0.6667, 0.4995], ["Si", 0.5, 0.1667, 0.4995], ["Si", 0.6667, 0.5, 0.4995], ["Si", 0.8333, 0.8333, 0.4995], ["Si", 0.6667, 1.0, 0.4995], ["Si", 0.8333, 0.3333, 0.4995], ["Si", 0.0, 0.6667, 0.4995], ["Si", 0.0, 0.1667, 0.4995], ["C", 0.1667, 0.6667, 0.4854], ["C", 0.3333, 0.0, 0.4854], ["C", 0.1667, 0.1667, 0.4854], ["C", 0.3333, 0.5, 0.4854], ["C", 0.5, 0.8333, 0.4854], ["C", 0.5, 0.3333, 0.4854], ["C", 0.6667, 0.6667, 0.4854], ["C", 0.8333, 0.0, 0.4854], ["C", 0.6667, 0.1667, 0.4854], ["C", 0.8333, 0.5, 0.4854], ["C", 0.0, 0.8333, 0.4854], ["C", 0.0, 0.3333, 0.4854], ["Si", 0.1667, 0.6667, 0.4433], ["Si", 0.3333, 0.0, 0.4433], ["Si", 0.1667, 0.1667, 0.4433], ["Si", 0.3333, 0.5, 0.4433], ["Si", 0.5, 0.8333, 0.4433], ["Si", 0.5, 0.3333, 0.4433], ["Si", 0.6667, 0.6667, 0.4433], ["Si", 0.8333, 0.0, 0.4433], ["Si", 0.6667, 0.1667, 0.4433], ["Si", 0.8333, 0.5, 0.4433], ["Si", 0.0, 0.8333, 0.4433], ["Si", 0.0, 0.3333, 0.4433], ["C", 1.0, 0.5, 0.4293], ["C", 0.1667, 0.8333, 0.4293], ["C", 0.0, 0.0, 0.4293], ["C", 0.1667, 0.3333, 0.4293], ["C", 0.3333, 0.6667, 0.4293], ["C", 0.3333, 0.1667, 0.4293], ["C", 0.5, 0.5, 0.4293], ["C", 0.6667, 0.8333, 0.4293], ["C", 0.5, 1.0, 0.4293], ["C", 0.6667, 0.3333, 0.4293], ["C", 0.8333, 0.6667, 0.4293], ["C", 0.8333, 0.1667, 0.4293], ["Si", 1.0, 0.5, 0.3871], ["Si", 0.1667, 0.8333, 0.3871], ["Si", 0.0, 0.0, 0.3871], ["Si", 0.1667, 0.3333, 0.3871], ["Si", 0.3333, 0.6667, 0.3871], ["Si", 0.3333, 0.1667, 0.3871], ["Si", 0.5, 0.5, 0.3871], ["Si", 0.6667, 0.8333, 0.3871], ["Si", 0.5, 1.0, 0.3871], ["Si", 0.6667, 0.3333, 0.3871], ["Si", 0.8333, 0.6667, 0.3871], ["Si", 0.8333, 0.1667, 0.3871], ["C", 0.1667, 0.6667, 0.373], ["C", 0.3333, 0.0, 0.373], ["C", 0.1667, 0.1667, 0.373], ["C", 0.3333, 0.5, 0.373], ["C", 0.5, 0.8333, 0.373], ["C", 0.5, 0.3333, 0.373], ["C", 0.6667, 0.6667, 0.373], ["C", 0.8333, 0.0, 0.373], ["C", 0.6667, 0.1667, 0.373], ["C", 0.8333, 0.5, 0.373], ["C", 0.0, 0.8333, 0.373], ["C", 0.0, 0.3333, 0.373], ["H", 0.1667, 0.6667, 0.3491], ["H", 0.3333, 0.0, 0.3491], ["H", 0.1667, 0.1667, 0.3491], ["H", 0.3333, 0.5, 0.3491], ["H", 0.5, 0.8333, 0.3491], ["H", 0.5, 0.3333, 0.3491], ["H", 0.6667, 0.6667, 0.3491], ["H", 0.8333, 0.0, 0.3491], ["H", 0.6667, 0.1667, 0.3491], ["H", 0.8333, 0.5, 0.3491], ["H", 0.0, 0.8333, 0.3491], ["H", 0.0, 0.3333, 0.3491], ["Si", 0.9993, 0.5024, 0.9989], ["Si", 0.1633, 0.8351, 0.0014], ["Si", 0.0004, 0.0052, 0.0025], ["Si", 0.1671, 0.3335, 0.0011], ["Si", 0.3343, 0.6703, 0.9977], ["Si", 0.3288, 0.1639, 0.0022], ["Si", 0.5018, 0.5025, 0.9979], ["Si", 0.6714, 0.8393, 0.9987], ["Si", 0.4972, 0.0037, 0.0003], ["Si", 0.6709, 0.3404, 0.9997], ["Si", 0.8358, 0.6709, 0.0022], ["Si", 0.834, 0.1694, 0.9995], ["C", 0.1668, 0.6688, 0.013], ["C", 0.331, 0.9994, 0.0154], ["C", 0.1664, 0.1684, 0.016], ["C", 0.3351, 0.5032, 0.013], ["C", 0.5022, 0.8369, 0.0125], ["C", 0.4995, 0.3341, 0.013], ["C", 0.6666, 0.6696, 0.0132], ["C", 0.8336, 0.0035, 0.0147], ["C", 0.667, 0.1703, 0.0131], ["C", 0.8351, 0.5038, 0.015], ["C", 0.9999, 0.8376, 0.0154], ["C", 0.0003, 0.3364, 0.0134], ["Si", 0.1668, 0.6667, 0.0558], ["Si", 0.333, 0.9996, 0.057], ["Si", 0.1666, 0.167, 0.0573], ["Si", 0.334, 0.501, 0.0556], ["Si", 0.5004, 0.8337, 0.0555], ["Si", 0.5001, 0.3339, 0.0559], ["Si", 0.666, 0.6671, 0.0559], ["Si", 0.8329, 0.0005, 0.0565], ["Si", 0.6668, 0.1674, 0.0559], ["Si", 0.8337, 0.5003, 0.0566], ["Si", 0.0001, 0.834, 0.0571], ["Si", 0.9999, 0.334, 0.0559], ["C", 0.1667, 0.5, 0.0702], ["C", 0.3333, 0.8333, 0.0702], ["C", 0.1667, 1.0, 0.0702], ["C", 0.3333, 0.3333, 0.0702], ["C", 0.5, 0.6667, 0.0702], ["C", 0.5, 0.1667, 0.0702], ["C", 0.6667, 0.5, 0.0702], ["C", 0.8333, 0.8333, 0.0702], ["C", 0.6667, 1.0, 0.0702], ["C", 0.8333, 0.3333, 0.0702], ["C", 0.0, 0.6667, 0.0702], ["C", 0.0, 0.1667, 0.0702], ["Si", 0.1667, 0.5, 0.1125], ["Si", 0.3333, 0.8333, 0.1125], ["Si", 0.1667, 1.0, 0.1125], ["Si", 0.3333, 0.3333, 0.1125], ["Si", 0.5, 0.6667, 0.1125], ["Si", 0.5, 0.1667, 0.1125], ["Si", 0.6667, 0.5, 0.1125], ["Si", 0.8333, 0.8333, 0.1125], ["Si", 0.6667, 1.0, 0.1125], ["Si", 0.8333, 0.3333, 0.1125], ["Si", 0.0, 0.6667, 0.1125], ["Si", 0.0, 0.1667, 0.1125], ["C", 0.1667, 0.6667, 0.1265], ["C", 0.3333, 0.0, 0.1265], ["C", 0.1667, 0.1667, 0.1265], ["C", 0.3333, 0.5, 0.1265], ["C", 0.5, 0.8333, 0.1265], ["C", 0.5, 0.3333, 0.1265], ["C", 0.6667, 0.6667, 0.1265], ["C", 0.8333, 0.0, 0.1265], ["C", 0.6667, 0.1667, 0.1265], ["C", 0.8333, 0.5, 0.1265], ["C", 0.0, 0.8333, 0.1265], ["C", 0.0, 0.3333, 0.1265], ["Si", 0.1667, 0.6667, 0.1687], ["Si", 0.3333, 0.0, 0.1687], ["Si", 0.1667, 0.1667, 0.1687], ["Si", 0.3333, 0.5, 0.1687], ["Si", 0.5, 0.8333, 0.1687], ["Si", 0.5, 0.3333, 0.1687], ["Si", 0.6667, 0.6667, 0.1687], ["Si", 0.8333, 0.0, 0.1687], ["Si", 0.6667, 0.1667, 0.1687], ["Si", 0.8333, 0.5, 0.1687], ["Si", 0.0, 0.8333, 0.1687], ["Si", 0.0, 0.3333, 0.1687], ["C", 1.0, 0.5, 0.1826], ["C", 0.1667, 0.8333, 0.1826], ["C", 0.0, 0.0, 0.1826], ["C", 0.1667, 0.3333, 0.1826], ["C", 0.3333, 0.6667, 0.1826], ["C", 0.3333, 0.1667, 0.1826], ["C", 0.5, 0.5, 0.1826], ["C", 0.6667, 0.8333, 0.1826], ["C", 0.5, 1.0, 0.1826], ["C", 0.6667, 0.3333, 0.1826], ["C", 0.8333, 0.6667, 0.1826], ["C", 0.8333, 0.1667, 0.1826], ["Si", 1.0, 0.5, 0.2249], ["Si", 0.1667, 0.8333, 0.2249], ["Si", 0.0, 0.0, 0.2249], ["Si", 0.1667, 0.3333, 0.2249], ["Si", 0.3333, 0.6667, 0.2249], ["Si", 0.3333, 0.1667, 0.2249], ["Si", 0.5, 0.5, 0.2249], ["Si", 0.6667, 0.8333, 0.2249], ["Si", 0.5, 1.0, 0.2249], ["Si", 0.6667, 0.3333, 0.2249], ["Si", 0.8333, 0.6667, 0.2249], ["Si", 0.8333, 0.1667, 0.2249], ["C", 0.1667, 0.6667, 0.239], ["C", 0.3333, 0.0, 0.239], ["C", 0.1667, 0.1667, 0.239], ["C", 0.3333, 0.5, 0.239], ["C", 0.5, 0.8333, 0.239], ["C", 0.5, 0.3333, 0.239], ["C", 0.6667, 0.6667, 0.239], ["C", 0.8333, 0.0, 0.239], ["C", 0.6667, 0.1667, 0.239], ["C", 0.8333, 0.5, 0.239], ["C", 0.0, 0.8333, 0.239], ["C", 0.0, 0.3333, 0.239], ["H", 0.1667, 0.6667, 0.2629], ["H", 0.3333, 0.0, 0.2629], ["H", 0.1667, 0.1667, 0.2629], ["H", 0.3333, 0.5, 0.2629], ["H", 0.5, 0.8333, 0.2629], ["H", 0.5, 0.3333, 0.2629], ["H", 0.6667, 0.6667, 0.2629], ["H", 0.8333, 0.0, 0.2629], ["H", 0.6667, 0.1667, 0.2629], ["H", 0.8333, 0.5, 0.2629], ["H", 0.0, 0.8333, 0.2629], ["H", 0.0, 0.3333, 0.2629], ["O", 0.2434, 0.2763, 0.8058], ["La", 0.1397, 0.5868, 0.6909], ["Be", 0.5658, 0.225, 0.8683], ["Be", 0.5151, 0.455, 0.7574], ["O", 0.8415, 0.5314, 0.9171], ["O", 0.1977, 0.8779, 0.6509], ["O", 0.3254, 0.543, 0.7064], ["O", 0.9711, 0.8473, 0.9186], ["La", 0.4301, 0.6927, 0.8528], ["Be", 0.6536, 0.0993, 0.8353], ["O", 0.5018, 0.4875, 0.6506], ["O", 0.9152, 0.5761, 0.716], ["O", 0.6248, 0.2217, 0.8374], ["O", 0.169, 0.0656, 0.6969], ["La", 0.9617, 0.0845, 0.7132], ["Be", 0.3274, 0.3841, 0.8296], ["O", 0.9803, 0.5012, 0.9626], ["O", 0.1714, 0.527, 0.834], ["La", 0.5611, 0.9516, 0.9167], ["O", 0.4047, 0.9864, 0.6964], ["Be", 0.1738, 0.1726, 0.9515], ["O", 0.9832, 0.2674, 0.868], ["Be", 0.4915, 0.5984, 0.7915], ["O", 0.8454, 0.2285, 0.7465], ["O", 0.4704, 0.0087, 0.9642], ["O", 0.8194, 0.1825, 0.6466], ["La", 0.7256, 0.4916, 0.6842], ["O", 0.0961, 0.7134, 0.8118], ["O", 0.7203, 0.362, 0.7723], ["O", 0.9863, 0.471, 0.6485], ["O", 0.2791, 0.3835, 0.863], ["O", 0.4187, 0.2218, 0.8693], ["O", 0.6301, 0.58, 0.7809], ["Be", 0.855, 0.3702, 0.756], ["O", 0.5196, 0.0318, 0.6469], ["La", 0.6244, 0.976, 0.7641], ["O", 0.1349, 0.324, 0.6495], ["Be", 0.019, 0.6414, 0.7443], ["Be", 0.3691, 0.9952, 0.6635], ["O", 0.1671, 0.3092, 0.9652], ["Be", 0.1347, 0.4155, 0.8643], ["O", 0.6359, 0.2036, 0.8973], ["Be", 0.8061, 0.2231, 0.7116], ["O", 0.7002, 0.8392, 0.6468], ["La", 0.8947, 0.3332, 0.9096], ["O", 0.5438, 0.7503, 0.7368], ["Be", 0.0491, 0.8007, 0.7924], ["O", 0.7581, 0.0976, 0.8112], ["Be", 0.3983, 0.3537, 0.8763], ["O", 0.685, 0.2469, 0.6941], ["O", 0.2687, 0.7903, 0.8587], ["O", 0.3341, 0.6714, 0.9616], ["Be", 0.8442, 0.5158, 0.9516], ["O", 0.5491, 0.5023, 0.7225], ["O", 0.6992, 0.8605, 0.9619], ["Be", 0.9142, 0.672, 0.8511], ["Be", 0.8349, 0.017, 0.9497], ["Be", 0.1565, 0.013, 0.6637], ["O", 0.9972, 0.5043, 0.7674], ["Be", 0.6399, 0.5561, 0.815], ["O", 0.3202, 0.1469, 0.6491], ["Be", 0.9668, 0.8951, 0.8328], ["O", 0.9666, 0.3014, 0.6949], ["O", 0.3766, 0.494, 0.7652], ["O", 0.9778, 0.5768, 0.8605], ["O", 0.3308, 0.9622, 0.9168], ["O", 0.6917, 0.3676, 0.9635], ["Be", 0.0002, 0.8531, 0.9523], ["Be", 0.7482, 0.9846, 0.8357], ["Be", 0.676, 0.1947, 0.6596], ["O", 0.008, 0.8353, 0.8597], ["O", 0.8722, 0.9595, 0.8381], ["Be", 0.8391, 0.8319, 0.6616], ["O", 0.5162, 0.7262, 0.9029], ["La", 0.0208, 0.0697, 0.8873], ["O", 0.1472, 0.5099, 0.8966], ["O", 0.4892, 0.7407, 0.8005], ["O", 0.8399, 0.6858, 0.6483], ["La", 0.7069, 0.6739, 0.9212], ["O", 0.6635, 0.323, 0.6447], ["O", 0.011, 0.7744, 0.7599], ["O", 0.3348, 0.6831, 0.6508], ["O", 0.6848, 0.0329, 0.7097], ["O", 0.5115, 0.5046, 0.9614], ["O", 0.0001, 0.9822, 0.649], ["La", 0.3233, 0.3432, 0.6859], ["La", 0.2519, 0.6584, 0.7796], ["La", 0.2974, 0.9846, 0.8302], ["O", 0.5284, 0.1202, 0.7435], ["La", 0.1095, 0.7345, 0.9034], ["O", 0.2129, 0.2103, 0.9181], ["Be", 0.5659, 0.2584, 0.7614], ["O", 0.3026, 0.141, 0.9656], ["O", 0.6145, 0.9613, 0.8546], ["Be", 0.1314, 0.6512, 0.8419], ["La", 0.2677, 0.9892, 0.7387], ["O", 0.8329, 0.1543, 0.9632], ["O", 0.7793, 0.596, 0.8312], ["La", 0.4843, 0.26, 0.9271], ["O", 0.0042, 0.0078, 0.9646], ["Be", 0.2943, 0.3031, 0.7711], ["Be", 0.5641, 0.0987, 0.7098], ["La", 0.7821, 0.7314, 0.743], ["La", 0.8597, 0.4255, 0.8167], ["O", 0.8252, 0.03, 0.9149], ["Be", 0.4392, 0.5812, 0.7326], ["O", 0.8473, 0.9636, 0.7589], ["O", 0.859, 0.6825, 0.9654], ["La", 0.0026, 0.1408, 0.7922], ["O", 0.4845, 0.5175, 0.8255], ["O", 0.1536, 0.8517, 0.9642], ["O", 0.8131, 0.8308, 0.696], ["O", 0.5031, 0.4566, 0.9006], ["O", 0.4382, 0.2884, 0.7645], ["O", 0.1955, 0.728, 0.734], ["Be", 0.9724, 0.3107, 0.6602], ["O", 0.3574, 0.9271, 0.7872], ["Be", 0.3116, 0.9662, 0.9505], ["La", 0.5439, 0.8123, 0.6861], ["La", 0.3141, 0.4947, 0.9272], ["O", 0.1556, 0.2016, 0.7503], ["O", 0.0714, 0.946, 0.806]]}, "structure_after_r2scan": {"lattice_angstrom": [[9.228, 5.328, 0.0], [-9.228, 5.328, 0.0], [0.0, 0.0, 44.781]], "sites_fractional": [["Si", 0.9943, 0.4925, 0.6127], ["Si", 0.1705, 0.8363, 0.6129], ["Si", 0.9994, 0.9963, 0.6122], ["Si", 0.1598, 0.3294, 0.6127], ["Si", 0.3324, 0.6673, 0.6146], ["Si", 0.3298, 0.1641, 0.6112], ["Si", 0.4997, 0.4968, 0.614], ["Si", 0.6716, 0.8314, 0.6112], ["Si", 0.5023, 0.0012, 0.6098], ["Si", 0.6624, 0.328, 0.6092], ["Si", 0.8337, 0.6654, 0.6113], ["Si", 0.8281, 0.1636, 0.6096], ["C", 0.1641, 0.6647, 0.6001], ["C", 0.3339, 0.9993, 0.5972], ["C", 0.1634, 0.165, 0.5981], ["C", 0.3315, 0.4986, 0.6004], ["C", 0.5011, 0.8312, 0.5989], ["C", 0.4964, 0.3313, 0.5978], ["C", 0.6651, 0.6623, 0.5977], ["C", 0.835, 0.9994, 0.5976], ["C", 0.665, 0.1642, 0.5953], ["C", 0.8317, 0.4979, 0.598], ["C", 0.0022, 0.832, 0.598], ["C", 0.9973, 0.3306, 0.5971], ["Si", 0.166, 0.6663, 0.5567], ["Si", 0.3332, 0.9998, 0.5555], ["Si", 0.1656, 0.1664, 0.5559], ["Si", 0.3331, 0.4999, 0.5569], ["Si", 0.5, 0.8323, 0.5561], ["Si", 0.4989, 0.3332, 0.5557], ["Si", 0.6657, 0.6652, 0.5559], ["Si", 0.8342, 0.0001, 0.5556], ["Si", 0.6662, 0.166, 0.5544], ["Si", 0.8335, 0.5, 0.5557], ["Si", 0.0009, 0.8332, 0.5559], ["Si", 0.9998, 0.333, 0.5555], ["C", 0.1667, 0.5, 0.5418], ["C", 0.3333, 0.8333, 0.5418], ["C", 0.1667, 1.0, 0.5418], ["C", 0.3333, 0.3333, 0.5418], ["C", 0.5, 0.6667, 0.5418], ["C", 0.5, 0.1667, 0.5418], ["C", 0.6667, 0.5, 0.5418], ["C", 0.8333, 0.8333, 0.5418], ["C", 0.6667, 1.0, 0.5418], ["C", 0.8333, 0.3333, 0.5418], ["C", 0.0, 0.6667, 0.5418], ["C", 0.0, 0.1667, 0.5418], ["Si", 0.1667, 0.5, 0.4995], ["Si", 0.3333, 0.8333, 0.4995], ["Si", 0.1667, 1.0, 0.4995], ["Si", 0.3333, 0.3333, 0.4995], ["Si", 0.5, 0.6667, 0.4995], ["Si", 0.5, 0.1667, 0.4995], ["Si", 0.6667, 0.5, 0.4995], ["Si", 0.8333, 0.8333, 0.4995], ["Si", 0.6667, 1.0, 0.4995], ["Si", 0.8333, 0.3333, 0.4995], ["Si", 0.0, 0.6667, 0.4995], ["Si", 0.0, 0.1667, 0.4995], ["C", 0.1667, 0.6667, 0.4854], ["C", 0.3333, 0.0, 0.4854], ["C", 0.1667, 0.1667, 0.4854], ["C", 0.3333, 0.5, 0.4854], ["C", 0.5, 0.8333, 0.4854], ["C", 0.5, 0.3333, 0.4854], ["C", 0.6667, 0.6667, 0.4854], ["C", 0.8333, 0.0, 0.4854], ["C", 0.6667, 0.1667, 0.4854], ["C", 0.8333, 0.5, 0.4854], ["C", 0.0, 0.8333, 0.4854], ["C", 0.0, 0.3333, 0.4854], ["Si", 0.1667, 0.6667, 0.4433], ["Si", 0.3333, 0.0, 0.4433], ["Si", 0.1667, 0.1667, 0.4433], ["Si", 0.3333, 0.5, 0.4433], ["Si", 0.5, 0.8333, 0.4433], ["Si", 0.5, 0.3333, 0.4433], ["Si", 0.6667, 0.6667, 0.4433], ["Si", 0.8333, 0.0, 0.4433], ["Si", 0.6667, 0.1667, 0.4433], ["Si", 0.8333, 0.5, 0.4433], ["Si", 0.0, 0.8333, 0.4433], ["Si", 0.0, 0.3333, 0.4433], ["C", 1.0, 0.5, 0.4293], ["C", 0.1667, 0.8333, 0.4293], ["C", 0.0, 0.0, 0.4293], ["C", 0.1667, 0.3333, 0.4293], ["C", 0.3333, 0.6667, 0.4293], ["C", 0.3333, 0.1667, 0.4293], ["C", 0.5, 0.5, 0.4293], ["C", 0.6667, 0.8333, 0.4293], ["C", 0.5, 1.0, 0.4293], ["C", 0.6667, 0.3333, 0.4293], ["C", 0.8333, 0.6667, 0.4293], ["C", 0.8333, 0.1667, 0.4293], ["Si", 1.0, 0.5, 0.3871], ["Si", 0.1667, 0.8333, 0.3871], ["Si", 0.0, 0.0, 0.3871], ["Si", 0.1667, 0.3333, 0.3871], ["Si", 0.3333, 0.6667, 0.3871], ["Si", 0.3333, 0.1667, 0.3871], ["Si", 0.5, 0.5, 0.3871], ["Si", 0.6667, 0.8333, 0.3871], ["Si", 0.5, 1.0, 0.3871], ["Si", 0.6667, 0.3333, 0.3871], ["Si", 0.8333, 0.6667, 0.3871], ["Si", 0.8333, 0.1667, 0.3871], ["C", 0.1667, 0.6667, 0.373], ["C", 0.3333, 0.0, 0.373], ["C", 0.1667, 0.1667, 0.373], ["C", 0.3333, 0.5, 0.373], ["C", 0.5, 0.8333, 0.373], ["C", 0.5, 0.3333, 0.373], ["C", 0.6667, 0.6667, 0.373], ["C", 0.8333, 0.0, 0.373], ["C", 0.6667, 0.1667, 0.373], ["C", 0.8333, 0.5, 0.373], ["C", 0.0, 0.8333, 0.373], ["C", 0.0, 0.3333, 0.373], ["H", 0.1667, 0.6667, 0.3491], ["H", 0.3333, 0.0, 0.3491], ["H", 0.1667, 0.1667, 0.3491], ["H", 0.3333, 0.5, 0.3491], ["H", 0.5, 0.8333, 0.3491], ["H", 0.5, 0.3333, 0.3491], ["H", 0.6667, 0.6667, 0.3491], ["H", 0.8333, 0.0, 0.3491], ["H", 0.6667, 0.1667, 0.3491], ["H", 0.8333, 0.5, 0.3491], ["H", 0.0, 0.8333, 0.3491], ["H", 0.0, 0.3333, 0.3491], ["Si", 0.0009, 0.5016, 0.999], ["Si", 0.1658, 0.8354, 0.0015], ["Si", 0.0015, 0.004, 0.0021], ["Si", 0.1664, 0.3318, 0.0008], ["Si", 0.3354, 0.6711, 0.9979], ["Si", 0.3305, 0.1665, 0.0023], ["Si", 0.5045, 0.5031, 0.9985], ["Si", 0.6721, 0.8384, 0.9986], ["Si", 0.4981, 0.0027, 0.0001], ["Si", 0.6719, 0.3393, 0.0006], ["Si", 0.837, 0.6694, 0.0018], ["Si", 0.8346, 0.1681, 0.9993], ["C", 0.1678, 0.6684, 0.0132], ["C", 0.3329, 0.0008, 0.0151], ["C", 0.1663, 0.1679, 0.016], ["C", 0.3353, 0.5025, 0.0125], ["C", 0.5032, 0.8367, 0.0126], ["C", 0.5014, 0.3348, 0.0136], ["C", 0.6689, 0.6701, 0.0133], ["C", 0.8347, 0.0027, 0.0145], ["C", 0.6675, 0.1688, 0.0131], ["C", 0.8367, 0.5033, 0.0151], ["C", 0.0012, 0.8369, 0.0151], ["C", 0.0007, 0.3354, 0.0134], ["Si", 0.1668, 0.6665, 0.0558], ["Si", 0.3333, 0.9998, 0.0568], ["Si", 0.1662, 0.1668, 0.0572], ["Si", 0.3338, 0.5007, 0.0554], ["Si", 0.5007, 0.8337, 0.0555], ["Si", 0.5003, 0.3338, 0.056], ["Si", 0.6666, 0.6673, 0.0558], ["Si", 0.8332, 0.0003, 0.0564], ["Si", 0.6668, 0.1668, 0.0558], ["Si", 0.834, 0.5004, 0.0566], ["Si", 0.0002, 0.8339, 0.0569], ["Si", 0.9999, 0.3338, 0.0558], ["C", 0.1667, 0.5, 0.0702], ["C", 0.3333, 0.8333, 0.0702], ["C", 0.1667, 1.0, 0.0702], ["C", 0.3333, 0.3333, 0.0702], ["C", 0.5, 0.6667, 0.0702], ["C", 0.5, 0.1667, 0.0702], ["C", 0.6667, 0.5, 0.0702], ["C", 0.8333, 0.8333, 0.0702], ["C", 0.6667, 1.0, 0.0702], ["C", 0.8333, 0.3333, 0.0702], ["C", 0.0, 0.6667, 0.0702], ["C", 0.0, 0.1667, 0.0702], ["Si", 0.1667, 0.5, 0.1125], ["Si", 0.3333, 0.8333, 0.1125], ["Si", 0.1667, 1.0, 0.1125], ["Si", 0.3333, 0.3333, 0.1125], ["Si", 0.5, 0.6667, 0.1125], ["Si", 0.5, 0.1667, 0.1125], ["Si", 0.6667, 0.5, 0.1125], ["Si", 0.8333, 0.8333, 0.1125], ["Si", 0.6667, 1.0, 0.1125], ["Si", 0.8333, 0.3333, 0.1125], ["Si", 0.0, 0.6667, 0.1125], ["Si", 0.0, 0.1667, 0.1125], ["C", 0.1667, 0.6667, 0.1265], ["C", 0.3333, 0.0, 0.1265], ["C", 0.1667, 0.1667, 0.1265], ["C", 0.3333, 0.5, 0.1265], ["C", 0.5, 0.8333, 0.1265], ["C", 0.5, 0.3333, 0.1265], ["C", 0.6667, 0.6667, 0.1265], ["C", 0.8333, 0.0, 0.1265], ["C", 0.6667, 0.1667, 0.1265], ["C", 0.8333, 0.5, 0.1265], ["C", 0.0, 0.8333, 0.1265], ["C", 0.0, 0.3333, 0.1265], ["Si", 0.1667, 0.6667, 0.1687], ["Si", 0.3333, 0.0, 0.1687], ["Si", 0.1667, 0.1667, 0.1687], ["Si", 0.3333, 0.5, 0.1687], ["Si", 0.5, 0.8333, 0.1687], ["Si", 0.5, 0.3333, 0.1687], ["Si", 0.6667, 0.6667, 0.1687], ["Si", 0.8333, 0.0, 0.1687], ["Si", 0.6667, 0.1667, 0.1687], ["Si", 0.8333, 0.5, 0.1687], ["Si", 0.0, 0.8333, 0.1687], ["Si", 0.0, 0.3333, 0.1687], ["C", 1.0, 0.5, 0.1826], ["C", 0.1667, 0.8333, 0.1826], ["C", 0.0, 0.0, 0.1826], ["C", 0.1667, 0.3333, 0.1826], ["C", 0.3333, 0.6667, 0.1826], ["C", 0.3333, 0.1667, 0.1826], ["C", 0.5, 0.5, 0.1826], ["C", 0.6667, 0.8333, 0.1826], ["C", 0.5, 1.0, 0.1826], ["C", 0.6667, 0.3333, 0.1826], ["C", 0.8333, 0.6667, 0.1826], ["C", 0.8333, 0.1667, 0.1826], ["Si", 1.0, 0.5, 0.2249], ["Si", 0.1667, 0.8333, 0.2249], ["Si", 0.0, 0.0, 0.2249], ["Si", 0.1667, 0.3333, 0.2249], ["Si", 0.3333, 0.6667, 0.2249], ["Si", 0.3333, 0.1667, 0.2249], ["Si", 0.5, 0.5, 0.2249], ["Si", 0.6667, 0.8333, 0.2249], ["Si", 0.5, 1.0, 0.2249], ["Si", 0.6667, 0.3333, 0.2249], ["Si", 0.8333, 0.6667, 0.2249], ["Si", 0.8333, 0.1667, 0.2249], ["C", 0.1667, 0.6667, 0.239], ["C", 0.3333, 0.0, 0.239], ["C", 0.1667, 0.1667, 0.239], ["C", 0.3333, 0.5, 0.239], ["C", 0.5, 0.8333, 0.239], ["C", 0.5, 0.3333, 0.239], ["C", 0.6667, 0.6667, 0.239], ["C", 0.8333, 0.0, 0.239], ["C", 0.6667, 0.1667, 0.239], ["C", 0.8333, 0.5, 0.239], ["C", 0.0, 0.8333, 0.239], ["C", 0.0, 0.3333, 0.239], ["H", 0.1667, 0.6667, 0.2629], ["H", 0.3333, 0.0, 0.2629], ["H", 0.1667, 0.1667, 0.2629], ["H", 0.3333, 0.5, 0.2629], ["H", 0.5, 0.8333, 0.2629], ["H", 0.5, 0.3333, 0.2629], ["H", 0.6667, 0.6667, 0.2629], ["H", 0.8333, 0.0, 0.2629], ["H", 0.6667, 0.1667, 0.2629], ["H", 0.8333, 0.5, 0.2629], ["H", 0.0, 0.8333, 0.2629], ["H", 0.0, 0.3333, 0.2629], ["O", 0.2486, 0.215, 0.8082], ["La", 0.1357, 0.5575, 0.6913], ["Be", 0.5337, 0.1759, 0.8695], ["Be", 0.5058, 0.4141, 0.7569], ["O", 0.8324, 0.5121, 0.9173], ["O", 0.2001, 0.87, 0.6503], ["O", 0.3197, 0.5148, 0.7073], ["O", 0.9824, 0.8416, 0.9184], ["La", 0.4168, 0.6506, 0.8529], ["Be", 0.6267, 0.0477, 0.8364], ["O", 0.5015, 0.4869, 0.6509], ["O", 0.9053, 0.5509, 0.7161], ["O", 0.5576, 0.1391, 0.8375], ["O", 0.1748, 0.0472, 0.6971], ["La", 0.9593, 0.0587, 0.715], ["Be", 0.3245, 0.3314, 0.832], ["O", 0.9838, 0.4985, 0.9624], ["O", 0.1608, 0.4845, 0.8331], ["La", 0.5679, 0.9261, 0.9168], ["O", 0.3977, 0.9212, 0.6967], ["Be", 0.1834, 0.1786, 0.9509], ["O", 0.968, 0.2374, 0.8668], ["Be", 0.479, 0.5528, 0.7925], ["O", 0.8373, 0.1858, 0.7454], ["O", 0.4721, 0.0014, 0.9635], ["O", 0.8132, 0.1717, 0.6461], ["La", 0.7279, 0.4761, 0.6828], ["O", 0.065, 0.6503, 0.8119], ["O", 0.7071, 0.3028, 0.7742], ["O", 0.9788, 0.4617, 0.6491], ["O", 0.2577, 0.3348, 0.8631], ["O", 0.39, 0.1753, 0.8748], ["O", 0.6197, 0.5344, 0.7812], ["Be", 0.8432, 0.3225, 0.7566], ["O", 0.5123, 0.0165, 0.6467], ["La", 0.6204, 0.9399, 0.765], ["O", 0.1313, 0.3186, 0.6494], ["Be", 0.0067, 0.6038, 0.7449], ["Be", 0.3623, 0.9235, 0.664], ["O", 0.1629, 0.3063, 0.9646], ["Be", 0.1258, 0.3787, 0.8639], ["O", 0.6309, 0.1772, 0.8964], ["Be", 0.7944, 0.1866, 0.7104], ["O", 0.7025, 0.8332, 0.647], ["La", 0.8923, 0.3088, 0.9092], ["O", 0.5368, 0.7138, 0.7388], ["Be", 0.0317, 0.7517, 0.7944], ["O", 0.7527, 0.0709, 0.8145], ["Be", 0.3478, 0.2937, 0.8856], ["O", 0.6692, 0.21, 0.6944], ["O", 0.2526, 0.7506, 0.8563], ["O", 0.3363, 0.6792, 0.9617], ["Be", 0.8451, 0.5053, 0.952], ["O", 0.5417, 0.469, 0.7222], ["O", 0.6995, 0.8579, 0.9617], ["Be", 0.8799, 0.5987, 0.8529], ["Be", 0.8422, 0.0132, 0.9506], ["Be", 0.1635, 0.0056, 0.663], ["O", 0.9835, 0.4607, 0.7663], ["Be", 0.6217, 0.4952, 0.8147], ["O", 0.3056, 0.1502, 0.6475], ["Be", 0.9415, 0.8405, 0.8368], ["O", 0.9572, 0.2739, 0.6946], ["O", 0.3667, 0.4488, 0.7658], ["O", 0.9628, 0.5199, 0.8616], ["O", 0.3283, 0.8955, 0.9159], ["O", 0.693, 0.3632, 0.9642], ["Be", 0.0077, 0.8499, 0.952], ["Be", 0.7502, 0.9631, 0.8397], ["Be", 0.6642, 0.1732, 0.6595], ["O", 0.9538, 0.7579, 0.8627], ["O", 0.8708, 0.9318, 0.8415], ["Be", 0.8397, 0.8197, 0.6617], ["O", 0.5208, 0.7013, 0.9025], ["La", 0.0209, 0.0481, 0.8879], ["O", 0.1484, 0.48, 0.896], ["O", 0.4765, 0.6964, 0.8013], ["O", 0.8375, 0.6753, 0.6479], ["La", 0.7053, 0.6484, 0.9211], ["O", 0.6552, 0.3064, 0.6451], ["O", 0.0003, 0.7367, 0.7614], ["O", 0.3335, 0.685, 0.6511], ["O", 0.6803, 0.9978, 0.7089], ["O", 0.5178, 0.508, 0.962], ["O", 0.9999, 0.9731, 0.6494], ["La", 0.3241, 0.3196, 0.685], ["La", 0.2379, 0.6174, 0.7804], ["La", 0.2953, 0.9617, 0.8293], ["O", 0.5158, 0.0718, 0.7427], ["La", 0.0954, 0.7021, 0.9019], ["O", 0.2207, 0.2091, 0.9166], ["Be", 0.5555, 0.2102, 0.761], ["O", 0.3075, 0.1579, 0.9661], ["O", 0.6069, 0.9199, 0.8565], ["Be", 0.1165, 0.6065, 0.8417], ["La", 0.2577, 0.9461, 0.7377], ["O", 0.8344, 0.1508, 0.963], ["O", 0.7514, 0.5148, 0.8319], ["La", 0.4921, 0.2403, 0.9294], ["O", 0.0035, 0.0028, 0.9641], ["Be", 0.2889, 0.2518, 0.7728], ["Be", 0.5565, 0.0522, 0.7093], ["La", 0.774, 0.6951, 0.7439], ["La", 0.857, 0.3712, 0.8172], ["O", 0.8361, 0.0289, 0.9156], ["Be", 0.4303, 0.545, 0.7339], ["O", 0.8403, 0.9267, 0.7606], ["O", 0.8624, 0.6773, 0.965], ["La", 0.9993, 0.0902, 0.7955], ["O", 0.4716, 0.4721, 0.8255], ["O", 0.1601, 0.848, 0.9642], ["O", 0.8102, 0.8045, 0.6966], ["O", 0.4866, 0.4245, 0.903], ["O", 0.432, 0.2462, 0.7626], ["O", 0.181, 0.6881, 0.7348], ["Be", 0.9652, 0.2918, 0.6601], ["O", 0.3366, 0.8831, 0.7867], ["Be", 0.3152, 0.9038, 0.9491], ["La", 0.5425, 0.772, 0.687], ["La", 0.3203, 0.4925, 0.9294], ["O", 0.1449, 0.1523, 0.7536], ["O", 0.047, 0.8904, 0.8101]]}, "definitions": "The barrier for holes is the channel's valence edge less the insulator's, and that for electrons is the insulator's conduction edge less the channel's. By our own rule, the glass's valence edge passes over one filled level for every 20 anions, which in oxides usually puts it 0.2 to 0.7 eV under the highest, and with nitrogen can put it further. Its conduction edge passes over up to as many empty levels that are spread over fewer than ten atoms.", "run_times": ["r²SCAN and HSE06 on the channel's crystal (8 atoms): 8 s on 16 vCPUs (Intel Xeon).", "melt, quench and vibrations of the glass with PET-MAD, 6 runs (121 atoms): 1,888 to 3,531 s each on 4 vCPUs (AMD EPYC, Intel Xeon).", "r²SCAN relaxation of the glass in the DFT code, 6 runs (121 atoms): 125 to 384 s each on 16 vCPUs (AMD EPYC, Intel Xeon).", "levels of the glass in the DFT code, once with HSE06 and twice with dielectric-dependent PBE0, 6 runs (121 atoms): 211 to 753 s each on 16 vCPUs (AMD EPYC, Intel Xeon).", "melt and quench of the insulator on the channel with PET-MAD, 10 runs (290 atoms): 890 to 1,743 s each on 16 vCPUs (AMD EPYC, Intel Xeon).", "r²SCAN relaxation of the stack in the DFT code, 10 runs (386 atoms): 164 to 440 s each on 16 vCPUs (AMD EPYC, Intel Xeon)."]}